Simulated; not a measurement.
{"formula": "AcCoH6", "space_group": "R-3m", "property": "orbital make-up of the electronic states", "method": {"name": "r²SCAN, with Löwdin's projections of the states", "program": "our DFT code", "known_error": "In our tests on 61 crystals, our DFT code and VASP agreed within 0.05 eV on a centre and 1 point on a share nine times in ten, but another choice of orbitals often changes a share by 10 to 60% of itself, and typically moves a centre by 0.1 eV, or by 0.3 for an early metal's d and 0.7 for a metal's p."}, "notes": ["Our DFT code projects the states on free atoms' orbitals, made orthogonal by Löwdin's method, and our own script averages over energy, so counts and shares are approximate.", "A shell's centre is the mean energy of the middle 80% of its filled states, over all its element's atoms, and its marks are the means around their 10% and 90% points. Its count includes its share of the bonds, so a formally empty shell has one too.", "Energies are from the valence-band top, and states are counted down to −12 eV, or −17 for Ac 6d. A shell may have gaps between its marks, so its centre is a mean and needn't be a level. Weight in a distant band can pull a mark far out, and the centre too.", "The shares of the highest filled and the lowest empty state are means over any states that are degenerate with them. Those within 0.3 eV can differ, since a flatter band nearby can outweigh that state.", "The rest of the states lies in shells that aren't named, such as most elements' outer s, or in no orbital, as between the atoms. Most metals' empty p shells aren't projected on, so their neighbours' counts and shares take in part of that weight.", "The d shell of Ac is wide enough to take in part of the neighbours' states, so its weight in the filled states can be too high.", "The f shell of Ac is empty in the free atom, so its count is mixed in from other states, and its weight in the filled states depends much on the projection.", "The values leave out spin–orbit coupling.", "The remaining notes are on the crystal's structure and ground state.", "The gap in r²SCAN is typically 20 to 30% too narrow, by our tests."], "values": {"filled_shells": {"Ac 6d": {"electrons_per_atom": 1.8, "centre_eV": -2.8, "lower_mark_eV": -5.4, "upper_mark_eV": -1.0}, "Ac 5f": {"electrons_per_atom": 0.5, "centre_eV": -1.96, "lower_mark_eV": -4.0, "upper_mark_eV": -0.3}, "Co 3d": {"electrons_per_atom": 7.8, "centre_eV": -0.78, "lower_mark_eV": -3.3, "upper_mark_eV": -0.1}, "H 1s": {"electrons_per_atom": 1.1, "centre_eV": -2.72, "lower_mark_eV": -5.3, "upper_mark_eV": -1.2}}, "shares_within_0.3_eV_of_the_valence_band_top_percent": {"Co 3d": 93, "H 1s": 2, "Ac 5f": 2, "Ac 6d": 1, "the rest": 1}, "shares_within_0.3_eV_of_the_conduction_band_bottom_percent": {"Co 3d": 52, "Ac 6d": 36, "H 1s": 9, "Ac 5f": 2, "the rest": 1}, "shares_of_the_highest_filled_state_percent": {"Co 3d": 95, "H 1s": 3, "Ac 5f": 1, "the rest": 1}, "shares_of_the_lowest_empty_state_percent": {"Co 3d": 57, "Ac 6d": 36, "H 1s": 6}}, "structure": {"cell": {"a": 4.683, "c": 11.706}, "sites": [["Ac", "3a", 0, 0, 0], ["Co", "3b", 0, 0, 0.5], ["H", "18h", 0.1572, 0.8428, 0.4294]], "relaxed_in": "r²SCAN", "starting_structure": "a calculated one from the Alexandria database"}, "ground_state": {"method": "r²SCAN", "program": "our DFT code", "energy_above_hull_meV_per_atom": 0, "magnetic_order": "none"}, "run_times": {"this_property": ["Our DFT code, r²SCAN single point with density of states (8 atoms, 7×7×7 k-mesh, 15×15×15 k-mesh for the density of states): 13 s on 16 vCPUs (Intel Xeon)."]}}